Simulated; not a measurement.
{"property": "formation energy and charge levels of a defect in a 2D semiconductor or insulator", "host": "monolayer MoTe₂ (2H)", "formula": "MoTe2", "defect": "Nb on a site of Mo beside F on a site of Te", "symbol": "Nb_Mo–F_Te", "series": ["Atoms on a site of Mo, beside F on a site of Te, in monolayer MoTe₂, with what is put in changing", "Monolayers with Nb on the site of a cation beside F on the site of an anion, with the host changing"], "method": "Plane-wave PAW DFT in our DFT code, on a free-standing monolayer that repeats only in its plane, with no symmetry and no vibrations. r²SCAN+rVV10 made 66 rough relaxations in a cell of 36 sites at one k-point, from different sites, remade bonds, random moves and net spins, and from the lowest neutral shapes among 120 relaxations in a learned potential. The search had no starts from the learned potential PET-MAD. In 3,051 other cases its starts gave a neutral form over 0.1 eV (4% of a typical gap) below the other first starts' in 1.0%, and such a form of another defect in 2.4%. That test covered only neutral states. r²SCAN+rVV10 relaxed the lowest few at each charge in the main cell of 108 sites at Γ, and HSE06, which has no dispersion here, relaxed the lowest few of those, and each charge's shape at the next. r²SCAN+rVV10 also tried HSE06's lowest. rev-vdW-DF2 relaxed only r²SCAN+rVV10's lowest, or failing that HSE06's. Each of these three functionals has its own lattice, which is held. Forces were brought under 0.025 eV/Å. The charges from −2 to +2 were tried. The screened hybrid is a single point on HSE06's structure. It is r²SCAN with a share of exact exchange that follows the sheet's calculated screening, from 5% at short range to 100% at long range. Spin–orbit coupling is only in the values that name it, which are single points with any moment along the normal. Each listed charge's lowest state in the main cell was tested by our DFT code's search for lower electronic states. A charged cell is corrected to a lone defect by our own form of the dielectric-slab correction (after Komsa and others, Phys. Rev. X 4, 031044), with r²SCAN+rVV10's static polarisabilities and the far atoms' potentials.", "lab_check_and_known_error": "This kind missed its lab check for levels, sites and ionisation energies, and passed it for the type of doping. The levels were measured by tunnelling in Mo and W dichalcogenides on substrates, while these sheets are free, and are themselves uncertain by 0.1 to 0.35 eV. With spin–orbit shifts added, HSE06's one-electron levels missed 21 measured depths by 0.30 eV on average (14% of the gap, against a mark of 10%), mostly by being shallower, and ordered 87% of clearly different pairs rightly. Its charge transition levels missed 12 by 0.29 eV (15%), the screened hybrid's by 0.27 (14%), and both ordered only 55% rightly. HSE06 had the measured type of doping in 24 of 26 cases, and the site, shape or spin in 10 of 14, some of them measured on thicker crystals, and two hosts' ionisation energies missed by 3% on average. Before doubtful measurements were set aside those were 25 of 29, 10 of 15 and, for three hosts, 6%. No formation energy was checked against a measurement. In r²SCAN+rVV10, and mostly in Mo and W dichalcogenides, a cell about twice as large moved formation energies and levels by 0.02 eV on average (under 1% of the mean energy or gap), though a shallow carrier's can move by 0.2. In that functional VASP repeated 49 formation energies to 0.02 eV on average (0.7% of their mean size), and 99 levels to under 0.01 eV (0.3% of the gap). In 59 cases from across this kind, a search with three times the starts found an HSE06 state that was over 0.1 eV lower (4% of a typical gap) at 10 of 195 charges, by up to 0.85 eV, though at none in a Mo or W dichalcogenide.", "definitions": "A defect counts as named while its guests stay near their sites and no other atom leaves its own by most of a bond. Other defects of the same atoms, such as swaps, weren't searched in full. Charge transition levels are thermodynamic, between the lowest shapes and spins found at each charge, and include the weakly screened energy of charging a sheet in vacuum. Of the band gaps, only the screened hybrid's and G₀W₀'s have that energy too, so a level just beyond another method's edge (a negative depth) can be inside a free sheet's gap. The screened hybrid's depths can be a few tenths of an eV too large, as its gap is mostly wider than G₀W₀'s and lacks spin–orbit coupling. A substrate or a dielectric would narrow the gap, and make donors and acceptors shallower. A carrier spreads over the cell if its mean weight on the outer half of the atoms is over 60% of that on all. A charge that is only such a carrier isn't counted, and a method that doesn't hold a charge has no value for its levels. A defect that is positive at mid-gap acts as a donor, and one that is negative as an acceptor, while a neutral one may still be a deep trap. There two charges are given where a level lies within 0.1 eV, and a neutral defect's spread carrier counts as given up. The screening length is 2π times the in-plane polarisability. One-electron levels are Kohn–Sham eigenvalues above that method's valence band, aligned by the far atoms with no charge correction. They're among the ten bands on either side of the last filled one, less those that spread over the cell. Without spin or spin–orbit coupling each holds two electrons. HSE06's solid reservoirs have r²SCAN+rVV10's cells, which are scaled to its own minimum unless they hold layers, chains or molecules. In a limit that is rich in one of the host's elements, the monolayer sets the other's, and no further compound is considered. A method in which the monolayer is unstable against its elements has no such limits. Heights count from the bent sheet, and nearest atoms are in Å from the defect's middle, with z along the normal. Moments are Hirshfeld's. A small v is a vacancy.", "notes": ["At the charge +2, r²SCAN+rVV10 didn't hold a further hole at the defect.", "At the charge +1, r²SCAN+rVV10 didn't hold a further hole at the defect.", "In HSE06 the level to the charge -2 lies well inside the conduction band, and isn't listed."], "host_values": {"lattice_constants_Å": {"HSE06": [3.512], "r²SCAN+rVV10": [3.54], "rev-vdW-DF2": [3.538]}, "bonds_in_HSE06_Å": {"Mo–Te": [2.7]}, "band_gap_eV": {"HSE06": 1.57, "screened hybrid": 1.9, "r²SCAN+rVV10": 1.17, "rev-vdW-DF2": 1.11, "r²SCAN+rVV10 with spin–orbit coupling": 1.04, "G₀W₀ from r²SCAN, on HSE06's structure": 1.67}, "valence_band_from_the_vacuum_eV": {"HSE06": -5.22, "screened hybrid": -5.4, "r²SCAN+rVV10": -5.08, "rev-vdW-DF2": -5.08, "r²SCAN+rVV10 with spin–orbit coupling": -4.95}, "static_screening_length_in_r²SCAN+rVV10_Å": 67.6, "carriers_trapped_by_the_perfect_sheet": {"about": "In the same cells and methods, the sheet with no defect was searched for a pair of holes or of electrons that traps itself, from joined atoms and broken bonds, and in HSE06 for a single carrier, from a few distortions. A positive depth means that they are lower trapped than in the band, and a negative one that the state is metastable. No barrier to trapping was calculated, and none of this was checked against a measurement.", "states": [{"carriers": "an electron", "structure_in_HSE06": "No bond is made or broken. The largest moment is 0.78 μB, on Mo.", "transition": "(0/-1)", "below_the_conduction_band_eV": {"HSE06": -0.06, "screened hybrid": 0.02}}, {"carriers": "two electrons", "structure_in_HSE06": "No bond is made or broken. The largest moment is 0.80 μB, on Mo.", "transition": "(0/-2)", "below_the_conduction_band_eV": {"HSE06": -0.33, "screened hybrid": -0.24}}]}, "formation_energy_eV_per_formula_unit": {"HSE06": -1.0, "r²SCAN+rVV10": -0.66, "rev-vdW-DF2": -0.53}}, "formation_energy_when_neutral_eV": {"from bcc Nb, F₂ gas, bcc Mo and solid Te (P3_121)": {"HSE06": -2.66, "r²SCAN+rVV10": -3.0, "rev-vdW-DF2": -2.72}, "on the two limits": "They are lower bounds, since a guest's own compounds with the host's elements may form first, which can raise them by several eV.", "Mo-rich, with Nb from bcc Nb and F from F₂ gas": {"HSE06": -3.16, "r²SCAN+rVV10": -3.33, "rev-vdW-DF2": -2.98}, "Te-rich, with Nb from bcc Nb and F from F₂ gas": {"HSE06": -3.66, "r²SCAN+rVV10": -3.66, "rev-vdW-DF2": -3.25}}, "energy_to_part_it_into_its_two_neutral_defects_eV": {"HSE06": 1.19, "r²SCAN+rVV10": 1.17, "rev-vdW-DF2": 1.23}, "charge_with_the_Fermi_level_at_mid_gap": {"HSE06": "0", "screened hybrid": "0", "r²SCAN+rVV10": "0", "rev-vdW-DF2": "0"}, "charges_stable_within_the_gap": {"HSE06": [0, -1], "screened hybrid": [0, -1]}, "charge_transition_levels": [{"transition": "(0/-1)", "from_the_vacuum_eV": {"HSE06": -3.95, "screened hybrid": -3.86, "r²SCAN+rVV10": -3.91, "rev-vdW-DF2": -3.86, "r²SCAN+rVV10 with spin–orbit coupling": -3.9}, "above_the_valence_band_eV": {"HSE06": 1.26, "screened hybrid": 1.54, "r²SCAN+rVV10": 1.16, "rev-vdW-DF2": 1.22, "r²SCAN+rVV10 with spin–orbit coupling": 1.05}, "below_the_conduction_band_eV": {"HSE06": 0.31, "screened hybrid": 0.36, "r²SCAN+rVV10": 0.01, "rev-vdW-DF2": -0.12, "r²SCAN+rVV10 with spin–orbit coupling": -0.01}}], "agreement_of_the_methods": "HSE06, r²SCAN+rVV10 and rev-vdW-DF2 agree on the sign of the formation energy from the elements, and span 0.34 eV, or 11% of the largest. HSE06, screened hybrid, r²SCAN+rVV10 and rev-vdW-DF2 agree on its charge at mid-gap. From the vacuum, the 4 functionals' (0/-1) levels span 0.09 eV, or 6% of HSE06's gap.", "states": [{"charge": 0, "method": "HSE06", "net_spin_μB": 0, "structure": "One Nb lies 0.05 Å along the normal and 0.11 Å sideways from a site of Mo, with 1 F at 2.22 Å, 5 Te at 2.74 (×2) and 2.76 (×3) Å and 6 Mo at 3.35 (×2), 3.50 (×2) and 3.60 (×2) Å. One F lies 0.73 Å inwards from a site of Te, with 1 Nb at 2.22 Å and 2 Mo at 2.23 Å. The two sites are 2.71 Å apart. The Nb and the F are 2.21 Å apart.", "Bader_charges_e": ["Nb +1.31", "F -0.78"], "one_electron_levels_in_the_gap_eV": {"HSE06": [], "r²SCAN+rVV10 with spin–orbit coupling": []}, "nearest_atoms": ["Nb 0.00 -0.96 -0.11", "F 0.00 0.96 0.98", "Mo 1.67 1.93 -0.13", "Mo -1.67 1.94 -0.13", "Te -1.74 -2.03 1.75", "Te 1.74 -2.03 1.75", "Te 1.76 -2.11 -1.87", "Te -1.77 -2.11 -1.87", "Te 0.00 0.99 -2.06", "Te 3.41 0.96 1.71", "Te -3.42 0.96 1.72", "Te 1.72 3.91 1.72", "Te -1.72 3.91 1.72", "Mo -3.50 -1.05 -0.06", "Mo 3.50 -1.05 -0.06", "Mo -1.76 -4.11 -0.02", "Mo 1.76 -4.11 -0.02", "Mo 0.00 4.96 -0.06"]}, {"charge": -1, "method": "HSE06", "net_spin_μB": 1, "structure": "One Nb lies 0.11 Å sideways from a site of Mo, with 1 F at 2.14 Å, 5 Te at 2.75 (×3) and 2.76 (×2) Å and 6 Mo at 3.33, 3.48, 3.55, 3.58 (×2) and 3.61 Å. One F lies 0.60 Å inwards and 0.34 Å sideways from a site of Te, with 1 Nb at 2.14 Å and 1 Mo at 2.16 Å. From it, that site's other neighbours are 1 Mo at 2.86 Å. The two sites are 2.71 Å apart. The Nb and the F are 2.15 Å apart.", "largest_moments_μB": ["Mo 1.16", "Mo -0.16", "Mo -0.08"], "Bader_charges_e": ["Nb +1.38", "F -0.79"], "one_electron_levels_in_the_gap_eV": {"HSE06": ["0.23: up, filled, 60% on Mo, 29% on Te, 6% on F, 5% on Nb", "0.12: down, filled, 68% on Mo, 24% on Te, 7% on Nb"], "r²SCAN+rVV10 with spin–orbit coupling": ["0.31: filled"]}, "charge_correction_eV": 0.65, "nearest_atoms": ["Nb -0.13 -0.89 -0.04", "F 0.13 0.89 1.13", "Mo 1.55 1.99 -0.08", "Te -1.91 -1.94 1.77", "Te 1.61 -1.97 1.79", "Te -1.91 -2.01 -1.83", "Te 1.60 -2.02 -1.84", "Te -0.21 1.10 -1.96", "Mo -2.05 2.13 -0.25", "Te 3.29 1.04 1.75", "Te 1.54 3.99 1.74", "Te -3.61 1.06 1.70", "Te -1.92 4.01 1.69", "Mo 3.35 -0.97 -0.04", "Mo -3.67 -0.96 -0.05", "Mo -1.93 -4.02 0.00", "Mo 1.61 -4.02 0.00"], "next_states_found": [{"higher_by_eV": {"HSE06": 0.12}, "net_spin_μB": 1, "structure": "One Nb lies 0.13 Å sideways from a site of Mo, with 1 F at 2.21 Å, 5 Te at 2.74 (×2), 2.76 (×2) and 2.78 Å and 6 Mo at 3.35 (×2), 3.52 (×2) and 3.62 (×2) Å. One F lies 0.76 Å inwards from a site of Te, with 1 Nb at 2.21 Å and 2 Mo at 2.27 and 2.30 Å. The two sites are 2.71 Å apart. The Nb and the F are 2.21 Å apart. Its moments are opposed (a broken-symmetry state), so this isn't a true gap between multiplets."}]}], "run_times": ["r²SCAN+rVV10 single point in our DFT code (36 atoms): 14 s on 4 vCPUs (AMD EPYC).", "r²SCAN+rVV10 rough relaxations of the search, up to eight in turn, in our DFT code, 18 runs (36 atoms): 87 to 2,463 s each on 4 vCPUs (AMD EPYC 9755).", "relaxations with a learned potential, and not DFT (36 atoms): 2 s on one shared H100.", "r²SCAN+rVV10 single point in our DFT code, 5 runs (108 atoms): 46 to 268 s each on 16 vCPUs (AMD EPYC, AMD EPYC 9755, Intel Xeon 6975P-C).", "r²SCAN+rVV10 relaxation in our DFT code, 9 runs (108 atoms): 178 to 627 s each on 16 vCPUs (AMD EPYC 9755, Intel Xeon 6975P-C).", "HSE06 single point in our DFT code (108 atoms): 408 s on 16 vCPUs (AMD EPYC).", "HSE06 relaxation in our DFT code, 9 runs (108 atoms): 16 to 64 s each on one H100.", "HSE06 search for a lower electronic state in our DFT code, 3 runs (108 atoms): 80 to 132 s each on one H100.", "r²SCAN+rVV10 search for a lower electronic state in our DFT code, 4 runs (108 atoms): 877 to 1,234 s each on 16 vCPUs (AMD EPYC 9755).", "screened hybrid single point in our DFT code (108 atoms): 43 s on one H200.", "screened hybrid single point with a search for a lower electronic state in our DFT code, 3 runs (108 atoms): 74 to 192 s each on one H100.", "rev-vdW-DF2 single point in our DFT code (108 atoms): 52 s on 16 vCPUs (AMD EPYC).", "rev-vdW-DF2 relaxation with a search for a lower electronic state in our DFT code, 3 runs (108 atoms): 299 to 787 s each on 16 vCPUs (AMD EPYC 9755, Intel Xeon 6975P-C).", "r²SCAN+rVV10 spin–orbit single point in our DFT code (108 atoms): 17 s on one H100.", "r²SCAN+rVV10 spin–orbit single point with a search for a lower electronic state in our DFT code, 3 runs (108 atoms): 32 to 89 s each on one H100.", "r²SCAN+rVV10 search for a lower electronic state in our DFT code, in which at least one calculation stopped for want of memory (108 atoms): 717 s on 16 vCPUs (AMD EPYC 9755).", "r²SCAN+rVV10 search for a lower electronic state in our DFT code (108 atoms): 73 s on one H100."]}